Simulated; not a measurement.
{"formula": "Ba3CuU2S9", "space_group": "Cm", "property": "magnetic ordering temperature, exchange couplings and magnons", "method": {"name": "r²SCAN linear response, with a classical Monte Carlo", "program": "The DFT code and UppASD 6.0.2", "known_error": "On insulators it came within a fifth of the measured ordering temperature for 10 of 16 in our first test, but within a quarter for only 3 of 11 in a second, where it gave 0.5 to 5 times the measured one."}, "notes": ["These values belong to the calculated collinear order, which may well not be the real one, and another order would have others.", "The spins are turned slightly, with all the electrons free to relax, and the energy is mapped on E = −Σ J e·e over pairs of unit vectors, so a positive J favours parallel spins.", "The response is on a k-mesh of 48 points, with 312 empty bands and a smearing of 0.05 eV.", "The Curie–Weiss temperature is much rougher than an ordering temperature, and can have the wrong sign where couplings compete.", "On Cu, r²SCAN's magnons are probably too high, as Sr₂CuO₂Cl₂'s are by over half.", "An element's sites are numbered as they come in the structure.", "The remaining notes are on the crystal's structure and ground state.", "A partly filled 5f shell has several states in r²SCAN, and a calculation can end in one that is up to 0.1 eV per atom above the lowest, with another gap and another ranking of the magnetic orders. An order of the 5f electrons can distort a crystal far more here than it really does: in our tests it strained a cubic one by 3.5%.", "The ground state's moments on uranium are the spins alone, without the orbital moments that spin–orbit coupling brings. The real moments on uranium, and their order, may be quite different, or they may vanish.", "r²SCAN puts the filled 5f levels of uranium too high and the empty ones too low, so the real gap may be much wider than r²SCAN's.", "r²SCAN+rVV10 can choose the wrong magnetic order, or give one to a crystal that really has none."], "caution": "Some of these results are doubtful; see the notes after them.", "structure": {"cell": {"a": 12.208, "b": 7.106, "c": 8.767, "beta": 92.21}, "sites": [["Ba", "2a", 0, 0, 0], ["Ba", "2a", 0.3155, 0, 0.3358], ["Ba", "2a", 0.657, 0, 0.6665], ["Cu", "2a", 0.6594, 0, 0.1655], ["U", "2a", 0.3325, 0, 0.8551], ["U", "2a", 0.9829, 0, 0.4803], ["S", "2a", 0.1558, 0, 0.6709], ["S", "2a", 0.5235, 0, 0.9809], ["S", "2a", 0.7923, 0, 0.354], ["S", "4b", 0.0568, 0.2545, 0.3142], ["S", "4b", 0.259, 0.2543, 0.0227], ["S", "4b", 0.4063, 0.2499, 0.6669]], "relaxed_in": "r²SCAN+rVV10", "starting_structure": "a calculated one from the Alexandria database"}, "values": {"curie_temperature_K": null}, "ground_state": {"method": "r²SCAN+rVV10", "program": "dft", "energy_above_hull_meV_per_atom": 47, "magnetic_order": "ferrimagnetic", "kind_of_order_is_decided_in_this_method": false}, "notes_on_the_results": {"notes": ["Because of the f moments of U, none of the figures below is given as a value.", "In this calculation it is an insulator, with a gap of 0.30 eV. That is judged on a k-mesh, between whose points so narrow a gap may close. Its spins are Cu 0.85, U2 1.07 and U1 1.22 μB, with what they induce around them. The moment on S3 (0.11 μB) counts as induced, and not as a spin. Spin–orbit coupling is left out, and the functional describes the f moments of U badly, so what follows may be far from the truth.", "The chief couplings in meV, each with the first atom's number of such neighbours and how their spins lie: Cu–U2 +8.0 (1 at 4.73 Å, opposed), +8.0 (2 at 5.03 Å, opposed); Cu–U1 +14.4 (1 at 4.74 Å, parallel), +10.4 (2 at 4.99 Å, parallel); U2–U1 −6.7 (2 at 5.22 Å, opposed), −3.4 (1 at 5.28 Å, opposed).", "All of one atom's couplings add up to: Cu +9.02, U2 −12.0, U1 +50.3 meV. In such a sum each counts as positive where it favours this order. The model fades them out between 7 and 14 Å, and each sum is of the faded ones, though the chief couplings are given whole. In the model, parallel spins lie 6.1 meV per spin below this order, with the structure held.", "Cooled in UppASD, the model ends in another collinear order, 15 meV per spin below this order. That gain is 65.9% of the cooled state's energy. In that state the Cu–U2 pairs at 4.73 Å that are opposed in this order have a mean cosine of +1.00, and the Cu–U2 pairs at 5.03 Å that are opposed in this order have a mean cosine of +1.00.", "In a classical Monte Carlo (UppASD) the cooled state orders at 118 K, against 182 K in mean field. That state isn't the collinear order that was calculated. Couplings from small turns may not hold so far from the calculated order, so they suggest only that turning some spins would lower it. The Curie–Weiss temperature is +82 K for these classical spins. In a ferrimagnet the Curie–Weiss temperature describes only the susceptibility far above the transition, and says little about the transition itself.", "With the same couplings, quantum spins that all had one S would have mean-field and Curie–Weiss temperatures (S + 1)/S times as large as these classical ones. But the model's moments differ in size, and if the real spins do too, no such factor holds.", "The remaining notes are on the crystal's structure and ground state.", "The crystal's relaxation began in space group P-3m1 with 15 atoms in the primitive cell, and didn't keep that symmetry.", "The magnetic order is undecided, since most of the net moment is that of Cu spins, alone or in chains or layers, on which the other spins' couplings largely cancel, and no order was obtained that differs only in that these alternate.", "Against the structure on which the magnetic orders were first compared, the lowest one's relaxation strains the crystal by up to 2.1% and shifts atoms by up to 0.39 Å."]}, "run_times": {"this_property": ["r²SCAN single point (30 atoms, 24 k-points, spin-polarised, light settings): 59 s on 16 vCPUs (Intel Xeon).", "r²SCAN single point with exchange couplings (30 atoms, 48 k-points, spin-polarised): 21 min on 32 vCPUs (Intel Xeon).", "UppASD, classical Heisenberg Monte Carlo temperature scan with the model's ground state (6 spins and 248 couplings per cell, supercells of some thousands of spins): 23 s on 16 vCPUs (Intel Xeon).", "Together these used 12 vCPU-hours."]}}